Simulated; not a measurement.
{"formula": "(C8H14N2)Br2", "space_group": "P-1", "property": "refractive index and optical absorption", "method": {"name": "r²SCAN+rVV10 by independent particles, moved to HSE06's gap, without excitons, local fields, phonons or spin–orbit coupling", "program": "dft", "known_error": "In our tests on three crystals of molecules or rare-gas atoms the refractive index was 6 to 9% too high, partly because their relaxed cells are denser than the measured ones."}, "notes": ["Local fields, which are strong in a molecule or a molecular ion, would lower the index most along its bonds, and can halve the birefringence.", "The onsets rest on HSE06's gap, which is too narrow in such crystals, and leave out excitons, which lower a real edge and so take back much of that error, or reverse it. In our two tests, that gap lay 0.3 and 0.4 eV above the measured edge of absorption.", "Coordinates of k are in the reciprocal axes of the conventional cell.", "The remaining notes are on the crystal's structure and ground state.", "In a crystal of molecules, the gap in r²SCAN+rVV10 was typically 35 to 45% narrower than by G₀W₀ in our tests."], "caution": "Some of these results are doubtful; see the notes after them.", "values": {"refractive_index_at_long_wavelengths": 1.77, "electronic_permittivity": 3.14, "refractive_index_at_589_nm": 1.81, "refractive_index_at_589_nm_by_polarisation": {"at 35° from a": 1.65, "at 17° from b": 1.86, "at 31° from c": 1.91}, "birefringence_at_long_wavelengths": 0.226, "birefringence_at_589_nm": 0.254, "abbe_number": 29, "onset_of_direct_absorption_at_1_per_μm_eV": 4.75, "onset_above_band_gap_eV": 0.04, "onset_of_direct_absorption_at_10_per_μm_eV": 5.19, "direct_absorption_at_589_nm_per_μm": 0, "efficiency_of_an_ideal_solar_cell_0.5_μm_thick_by_direct_absorption_percent": 0.0}, "structure": {"cell": {"a": 4.304, "b": 5.945, "c": 10.347, "alpha": 101.61, "beta": 100.13, "gamma": 96.54}, "sites": [["C", "2i", 0.039, 0.2371, 0.0553], ["C", "2i", 0.1193, 0.9189, 0.8848], ["C", "2i", 0.1573, 0.1566, 0.9409], ["C", "2i", 0.2499, 0.8344, 0.7617], ["H", "2i", 0.0863, 0.0274, 0.3635], ["H", "2i", 0.0733, 0.4218, 0.1003], ["H", "2i", 0.1195, 0.791, 0.5518], ["H", "2i", 0.1688, 0.3175, 0.3798], ["H", "2i", 0.2824, 0.278, 0.8946], ["H", "2i", 0.3117, 0.6603, 0.7563], ["H", "2i", 0.4585, 0.9547, 0.7593], ["N", "2i", -0.0121, 0.1788, 0.3651], ["Br", "2i", 0.3658, 0.7027, 0.3707]], "relaxed_in": "r²SCAN+rVV10", "starting_structure": "a measured one from the Crystallography Open Database"}, "ground_state": {"method": "r²SCAN+rVV10", "program": "dft", "energy_above_hull_meV_per_atom": 109, "magnetic_order": "none"}, "notes_on_the_results": {"notes": ["Every transition is moved up by 0.83 eV, which makes the least direct gap 4.73 eV, as in HSE06. That is also its band gap, to within 0.02 eV.", "The transition across r²SCAN+rVV10's least direct gap, at the zone-boundary point k = (0, 0, 0.5), is weak: its Kane energy 2|p|²/m is 0.20 eV, as a mean over polarisations. The first transition at that point whose mean Kane energy is 1 eV or more lies 0.38 eV higher.", "Some polarisation reaches 1 per μm at 4.73 eV, and at 4.82 eV all of them do, a spread of 0.09 eV. The first polarisation lies at 49° from b and the last at 42° from a, 89° apart.", "Up to 12 eV, the mean ε₂, smoothed by 0.1 eV, has peaks of 4.0 at 5.6 eV, 3.7 at 6.1 eV and 3.0 at 8.8 eV.", "Spin–orbit coupling, which is left out, narrows the band gap by 0.08 eV, and may move the onsets by as much.", "The remaining notes are on the crystal's structure and ground state.", "Its volume ends 5% smaller than in the measured structure from which it began. The calculation leaves out thermal and zero-point expansion."]}, "run_times": {"this_property": ["HSE06 single point with band energies (26 atoms, 24 k-points, bands at 7 k-points): 17 s on 16 vCPUs (AMD EPYC).", "r²SCAN+rVV10 single point with independent-particle optics (26 atoms, 80 k-points, 40-point k-mesh for the optics, 98 bands, k·p interpolation between the k-points): 25 s on 16 vCPUs (AMD EPYC).", "r²SCAN+rVV10 single point with independent-particle optics (26 atoms, 80 k-points, 1 k-point for the optics, 40 empty bands): 15 s on 16 vCPUs (AMD EPYC).", "Together these used 15 vCPU-minutes."]}}